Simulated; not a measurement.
{"formula": "RbTlCu2Cl4", "space_group": "I222", "property": "effective masses", "method": {"name": "r²SCAN+rVV10 without spin–orbit coupling or phonons, as the bare bands' conductivity masses, averaged over each edge's carriers at 300 K", "program": "The DFT code and BoltzTraP2 26.3.1", "known_error": "Without spin–orbit coupling, masses in compounds of Tl, Pb, Bi, Po or At can be far off, and in our tests on two lead chalcogenides were about four times the measured ones or more."}, "notes": ["A carrier's mass is the harmonic mean over directions.", "The distance to the next band is the least at one k-point, among the states within 0.1 eV of the edge.", "Spin–orbit coupling on its heavy atoms can change the masses markedly.", "Coordinates of k are in the reciprocal axes of the conventional cell.", "The remaining notes are on the crystal's structure and ground state.", "r²SCAN binds monovalent Cu in halides too weakly against divalent Cu and the metal, by 0.3 to 0.5 eV for each Cu atom in our tests against measurement. So it makes the real CuCl, CuBr and CuI unstable, and halides with less Cu too stable.", "r²SCAN+rVV10 puts Cu's and Ag's filled d levels too high, so such a compound's gap is typically 1 to 2 eV too narrow, and can close.", "With spin–orbit coupling a gap in r²SCAN+rVV10 is usually too narrow, so it needn't be nearer the real one than the gap without."], "caution": "Some of these results are doubtful; see the notes after them.", "values": {"electron_mass_mₑ": 2.7, "electron_masses_by_direction_mₑ": {"along c": 2.2, "along a": 3.0, "along b": 3.2}, "electron_density_of_states_mass_mₑ": 3.6, "effective_density_of_conduction_states_at_300_K_per_cm3": 1.7e+20, "conduction_bottom_at": "Γ", "distance_to_the_next_conduction_band_eV": 1.05, "hole_mass_mₑ": 1.9, "hole_masses_by_direction_mₑ": {"along b": 1.6, "along a": 1.8, "along c": 2.5}, "hole_density_of_states_mass_mₑ": 1.8, "effective_density_of_valence_states_at_300_K_per_cm3": 6.3e+19, "valence_top_at": "zone-boundary point k = (0, 0, 1)", "distance_to_the_next_valence_band_eV": 0.43}, "structure": {"cell": {"a": 7.411, "b": 7.558, "c": 7.564}, "sites": [["Rb", "2a", 0, 0, 0], ["Tl", "2c", 0, 0, 0.5], ["Cu", "4j", 0, 0.5, 0.1831], ["Cl", "8k", 0.1996, 0.3037, 0.7742]], "relaxed_in": "r²SCAN+rVV10", "starting_structure": "a calculated one from the Alexandria database"}, "ground_state": {"method": "r²SCAN+rVV10", "program": "dft", "energy_above_hull_meV_per_atom": 39, "magnetic_order": "none"}, "notes_on_the_results": {"notes": ["With spin–orbit coupling the conduction bottom is at a point near k = (0, 0, 0.83), so the electrons' masses may differ from these."]}, "run_times": {"this_property": ["r²SCAN+rVV10 single point with band energies, 2 runs (8 atoms, 45 k-points): 8 s (bands at 1 k-point) and 18 s (bands at 51 k-points) on 4 vCPUs (AMD EPYC).", "r²SCAN+rVV10 single point with band energies, 4 runs (8 atoms, 45 k-points): from 8 s (bands at 130 k-points) to 22 s (bands at 248 k-points) on 16 vCPUs (AMD EPYC), summing to 66 s.", "BoltzTraP2, band interpolation and Boltzmann transport (8 atoms, 4 bands, 389 irreducible k-points): 4 s on 4 vCPUs (Intel Xeon).", "Together these used 20 vCPU-minutes."]}}